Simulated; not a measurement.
{"formula": "Ag3Au7Zn2", "space_group": "P2/m", "property": "relaxed structure and formation energy", "method": {"name": "r²SCAN", "program": "dft", "known_error": "On alloys and other crystals with few anions or none in our tests, it missed measured formation enthalpies by 0.05 eV per atom and volumes by 1.5% on average. Its competing phases and elements may have used any of our builds. Put on one zero, their energies agreed within 0.13 meV per atom in nine of ten, but about one magnetic run in fifty ended in another state."}, "notes": ["A learned potential took the relaxation's first steps, and DFT finished it. No distortion of lower symmetry was looked for, except any that an order of spins or orbitals brings, so the crystal may be unstable against one.", "The values with spin–orbit coupling rest on a further run, with no atom moved. All the others leave it out.", "The hull is built from a list of measured and predicted phases of these elements, in the same method. Most of those were relaxed by a learned potential and then loosely by DFT, which in a few left the potential's cell as it was.", "In our tests the cohesive energies of 22 transition metals missed by 0.4 eV per atom on average, and a compound carries its elements' errors in proportion.", "The states at the Fermi level are averaged over about 0.1 eV.", "A label such as Ag1 counts that element's sites, in the structure's order.", "The formation energy is relative to fcc Ag, fcc Au and hcp Zn.", "Our list of phases has no other structure of this formula, so none was compared."], "values": {"formation_energy_eV_per_atom": -0.059, "energy_above_hull_meV_per_atom": 71, "cohesive_energy_eV_per_atom": 3.02, "band_gap_eV": 0.0, "states_at_fermi_level_per_eV_per_atom": 0.27, "unenhanced_sommerfeld_coefficient_mJ_per_K2_per_mol_of_atoms": 0.64, "density_g_per_cm3": 14.38, "volume_Å3_per_atom": 17.64, "magnetic_order": "none", "formation_energy_with_spin_orbit_eV_per_atom": -0.058, "band_gap_with_spin_orbit_eV": 0.0, "states_at_fermi_level_with_spin_orbit_per_eV_per_atom": 0.28, "dimensions_of_bonding": 3, "is_polar": false, "nearest_neighbours_Å": {"Au–Zn": 2.5, "Ag–Au": 2.76, "Ag–Ag": 2.86}, "neighbours": {"Ag1": "8 Au (4 at 2.76 and 4 at 2.90 Å) and 2 Ag at 2.86 Å", "Ag2": "2 Ag at 2.86 Å, 4 Zn (2 at 2.88 and 2 at 3.30 Å) and 8 Au at 2.96 to 3.01 Å", "Au1": "4 Ag at 2.76 Å and 4 Au (2 at 2.77 and 2 at 2.86 Å)", "Au2": "1 Zn at 2.50 Å, 4 Au (1 at 2.79, 1 at 2.84 and 2 at 2.86 Å) and 6 Ag (2 at 2.96, 2 at 3.00 and 2 at 3.01 Å)", "Au3": "2 Zn at 2.64 and 2.68 Å, 6 Au (2 at 2.86, 2 at 2.92 and 2 at 2.96 Å) and 2 Ag at 2.97 Å", "Au4": "2 Zn at 2.64 Å, 7 Au at 2.77 to 2.96 Å and 2 Ag at 2.90 Å", "Zn": "5 Au (1 at 2.50, 3 at 2.64 and 1 at 2.68 Å), 2 Zn at 2.86 Å and 4 Ag (2 at 2.88 and 2 at 3.30 Å)"}, "lowest_mixture_of_other_formulas": [{"formula": "AgAu", "space_group": "P4/mmm", "share_of_atoms": 0.333, "formation_energy_eV_per_atom": -0.079, "structure_is_by_analogy": true}, {"formula": "Au3Zn", "space_group": "Cmce", "share_of_atoms": 0.333, "formation_energy_eV_per_atom": -0.149, "structure_is_from": "the Materials Project"}, {"formula": "AgAu2Zn", "space_group": "P4/mmm", "share_of_atoms": 0.333, "formation_energy_eV_per_atom": -0.162, "structure_is_by_analogy": true}], "energy_above_that_mixture_meV_per_atom": 71}, "structure": {"cell": {"a": 4.728, "b": 2.859, "c": 15.702, "beta": 94.1}, "sites": [["Ag", "1a", 0, 0, 0], ["Ag", "2n", 0.2775, 0.5, 0.6204], ["Au", "1e", 0.5, 0.5, 0], ["Au", "2m", 0.2351, 0, 0.451], ["Au", "2m", 0.2549, 0, 0.7859], ["Au", "2n", 0.2252, 0.5, 0.1503], ["Zn", "2m", 0.2593, 0, 0.2922]], "relaxed_in": "r²SCAN", "before_relaxation": {"source": "a calculated one from the Alexandria database", "space_group": "P2/m", "cell": {"a": 4.765, "b": 2.889, "c": 15.909, "beta": 94}, "sites": [["Ag", "1a", 0, 0, 0], ["Ag", "2n", 0.275, 0.5, 0.6216], ["Au", "1e", 0.5, 0.5, 0], ["Au", "2m", 0.2365, 0, 0.4519], ["Au", "2m", 0.2627, 0, 0.788], ["Au", "2n", 0.2197, 0.5, 0.1502], ["Zn", "2m", 0.2521, 0, 0.2929]]}}, "notes_on_the_results": {"notes": ["No lower state came from starting with parallel spins."]}, "run_times": {"relaxation_and_ground_state": ["The learned potential PET-MAD, first guess at the structure, which DFT may not use (12 atoms): 12 s on 4 vCPUs (AMD EPYC).", "r²SCAN single point, 2 runs (12 atoms): 25 s (144 k-points, light settings) and 27 s (48 k-points, spin-polarised) on 4 vCPUs (Intel Xeon).", "r²SCAN single point, 3 runs (12 atoms): from 9 s (144 k-points, spin-polarised, light settings) to 20 s (420 k-points) on 16 vCPUs, summing to 45 s.", "r²SCAN relaxation, 2 runs (12 atoms): 17 s (196 k-points, 6 steps) and 70 s (420 k-points, 5 steps) on 16 vCPUs (Intel Xeon).", "r²SCAN single point with band energies (12 atoms, 224 k-points, bands at 288 k-points): 47 s on 16 vCPUs (Intel Xeon).", "r²SCAN single point with density of states (12 atoms, 100 k-points, 800-point k-mesh for the density of states): 13 s on 16 vCPUs (AMD EPYC).", "r²SCAN+SOC single point with density of states (12 atoms, 100 k-points, 800-point k-mesh for the density of states): 1.7 min on 16 vCPUs (Intel Xeon).", "Together these used 82 vCPU-minutes."]}}